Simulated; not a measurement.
{"formula": "BiZn2VO6", "space_group": "P-1", "property": "point defect", "of": {"defect": "Li on Zn's site", "site": ["Zn", "2i", 0.2792, 0.3876, 0.6719]}, "method": {"name": "HSE06 supercell at one k-point, with the atoms held where r²SCAN left them after a search in PBEsol, and corrected for its size", "program": "VASP 6.6.1, with our DFT code for the band gap and the permittivities, and pydefect 0.10.1 for the correction", "known_error": "Only two deep acceptors' levels were checked, which were 0.06 and 0.13 eV deeper than measured; it binds localised holes less deeply than our study in r²SCAN, by up to 2 eV in the widest gaps."}, "notes": ["This Li has no valence electron left to give once the defect's charge is −1, so at +1 the further holes are on the host's atoms. Only the nearest neighbours are listed, so longer bonds may be left out."], "caution": "Some of these results are doubtful; see the notes after them.", "values": {"host_band_gap_eV": 4.05, "stable_charges": [1, 0, -1], "transition_levels": [{"charges": "+1/0", "above_valence_band_eV": 0.76, "below_conduction_band_eV": 3.29}, {"charges": "0/-1", "above_valence_band_eV": 0.84, "below_conduction_band_eV": 3.21}]}, "structure": {"cell": {"a": 5.725, "b": 6.863, "c": 6.897, "alpha": 80.32, "beta": 79.11, "gamma": 80.56}, "sites": [["Bi", "2i", 0.2157, 0.2963, 0.2147], ["Zn", "2i", 0.2762, 0.9082, 0.5885], ["Zn", "2i", 0.2792, 0.3876, 0.6719], ["V", "2i", 0.2284, 0.8052, 0.1148], ["O", "2i", 0.009, 0.3131, 0.8941], ["O", "2i", 0.135, 0.6605, 0.6209], ["O", "2i", 0.1393, 0.9848, 0.279], ["O", "2i", 0.3373, 0.9058, 0.8823], ["O", "2i", 0.3581, 0.1904, 0.494], ["O", "2i", 0.4448, 0.6222, 0.1944]], "relaxed_in": "r²SCAN", "starting_structure": "a calculated one from the Materials Project"}, "ground_state": {"method": "r²SCAN", "program": "our DFT code", "energy_above_hull_meV_per_atom": 3, "magnetic_order": "none"}, "notes_on_the_results": {"notes": ["Charges from +3 to −1 were calculated, in a supercell of 80 atoms whose images lie 10.5 Å apart. There, at one mean-value k-point, away from Γ, VASP relaxed 16 defect structures with PBEsol, and then, with r²SCAN, the best at each charge that the defect held. A relaxation stops, often at its first step in the second functional, once it is predicted to gain under 4 meV more in the first or 8 meV in the second, and that gain is counted. One that runs out of steps may have up to 50 meV left. The size correction (after Kumagai and Oba) uses a static permittivity of 12.7 to 18.4 by axis. Of two sites it is on the one that is lowest at a charge of −1, by 0.05 eV in PBEsol. Its other charges were started only there, and on another site its levels may differ.", "VASP then ran HSE06 on three of the defect's structures and on the perfect cell, with the atoms held. Those are the states that were stable in r²SCAN or might become so, and the hybrid hasn't tested any other charge. The valence-band top is the perfect cell's highest level, moved by r²SCAN's step from its k-point to the true top, and the gap of 4.0 eV is HSE06's by our DFT code. These values leave out spin–orbit coupling, which narrows the ground state's gap by 0.03 eV.", "As the Fermi level rises through the gap, the defect's charge goes from +1 to 0, then −1. (+1/0) lies 0.76 eV above the valence-band top and 3.29 eV below the conduction-band bottom. (0/−1) lies 0.84 eV above the valence-band top and 3.21 eV below the conduction-band bottom.", "Counting from the valence-band top, the study from r²SCAN's energies, in the same gap, has (+1/0) unsettled at 0.20 eV; (0/−1) at 0.97 eV. That study's energy at a charge of 0 isn't plain r²SCAN's, whose self-interaction tends to spread a carrier. The trapped hole's energy is taken from its orbital, as calculated in the same structure without that carrier.", "At a charge of −1, it has 4 O at 1.93 to 2.03 Å, where Zn had 4 O at 1.92 to 2.03 Å. At a charge of 0, with one unpaired electron and 85% of the atoms' spin on one O, it has 4 O at 1.90 to 2.06 Å, where Zn had 4 O at 1.92 to 2.03 Å. At a charge of +1, it has 4 O at 1.84 to 2.01 Å, where Zn had 4 O at 1.92 to 2.03 Å, and lies 0.5 Å off the site, and one O atom has moved 1.1 Å off its site, and two O have formed a bond of 1.48 Å.", "At a charge of +1, HSE06 leaves a force of 0.9 eV/Å, net of any in the perfect cell, on an atom, so that state might gain up to some tenths of an eV by relaxing. With self-interaction taken out, the study in r²SCAN traps a hole 0.97 eV from the valence-band top, at a charge of 0. Methods can differ by half an eV or more on such a carrier, even on one structure.", "The charge 0 is stable by only 0.04 eV, which is within this method's error, so it may not be stable at all. In the study in r²SCAN, the last hole at a charge of +1 is bound hardly more deeply, if at all, than one that traps itself in the perfect crystal, which gains 0.45 eV with its self-interaction avoided. So it may belong or pass to the host, and that charge may not be stable. In such a compound of Bi and V, HSE06's gap may be too wide as well as too narrow, and the levels' depths err with it.", "The remaining notes are on the crystal's structure and ground state.", "Without spin–orbit coupling, a wide gap in r²SCAN of an oxide of Bi is typically within about 10% of the measured edge of absorption."]}, "run_times": {"this_property": ["Our DFT code, r²SCAN single point (20 atoms, 36 k-points): 10 s on 4 vCPUs (Intel Xeon Platinum 8488C).", "Our DFT code, HSE06 single point with band energies (20 atoms, 30 k-points, bands at 5 k-points): 3.4 min on 16 vCPUs (Intel Xeon).", "Our DFT code, r²SCAN single point with band energies (20 atoms, 80 k-points, bands at 4 k-points): 7 s on 16 vCPUs (Intel Xeon).", "Our DFT code, r²SCAN DFPT Γ-point phonons, permittivity and Born charges with their ground state (20 atoms, 36 k-points, further k-points of its own for the field's response): 37 s on 16 vCPUs (AMD EPYC).", "pydefect, finite-size charge corrections, 23 runs: 2 to 4 s each on 4 vCPUs, summing to 60 s.", "Its runs, timed or not, include those on the perfect crystal, and the semilocal search for the defect's structures."]}}